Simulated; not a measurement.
{"material": "TaSi₂ on diamond(001)", "family": "contacts to diamond", "design": {"semiconductor": "diamond", "face": "(001)", "contact": "TaSi2", "termination": null}, "name": "TaSi₂ on diamond(001)", "semiconductor": "diamond", "semiconductor_face": "(001)", "contact": "TaSi2", "contact_structure": "CrSi₂ type", "contact_space_group": "P6_222", "spin": "none, so any magnetic order is left out", "terminating_element": null, "segregated_element": null, "method": "Periodic cells of alternating semiconductor and contact, each with two interfaces and its own orientation of the contact, which takes the strain. The learned potential PET-MAD chose each cell's endings and arrangement. Our DFT code then relaxed all but the semiconductor's middle in r²SCAN (PAW, 480 eV). A barrier joins r²SCAN's Fermi level to the bulk's HSE06 band edges through the electrostatic potential in that middle, with spin–orbit coupling in the valence edge. It and the interface energy are means of the cell's two interfaces. The interface energy is against the bulk semiconductor and the strained contact, whose strain energy is the learned potential's, at the chemical potentials given, and against the pure element for any added atoms. A relaxation has settled once its forces are under 0.12 eV/Å and the next step promises under 0.03 eV, or once they are under 0.35 eV/Å and two steps have gained under 0.03 eV.", "check_against_measurements": {"summary": "This method failed its comparison with measurements on such contacts. Against published hole barriers of 38 contacts on bare or terminated diamond, it was 0.62 eV off (root mean square), and 0.31 eV too high on average. The difference between two contacts or terminations was 0.66 eV off, which ties with the 0.67 eV of predicting none. Compounds and interface energies are unchecked. That comparison came before terminated faces were made to keep their order, and a rerun of most of those cases was no better. The calculated gap is 5.30 eV, against a measured 5.47 (as quoted by Baumann and Nemanich, Journal of Applied Physics 83, 2072, 1998). So these values are this method's, and aren't known to be a real contact's.", "properties": {}}, "notes": ["with one cell, the barrier is that of the arrangement found, and another search could give a different one", "every interface is clean and at 0 K; the search lets the outer 3 to 4 Å of each crystal mix, which for a reactive metal can take up most or all of the contact, as that may be only 11 Å thick", "the search is short and can miss the lowest arrangement, and the barriers have no image lowering or band bending", "the k-mesh is shifted to leave out the zone's centre, so states at a band's very edge aren't sampled; a negative barrier means that the Fermi level lies in the band, and its size is rough", "VASP supplied the band edges' small steps from the k-mesh to the true extrema, and the spin–orbit shift"], "electron_barrier_eV": 4.29, "hole_barrier_eV": 1.01, "hse06_band_gap_eV": 5.3, "interface_energy_J_per_m2": 4.4, "values_are": "means over the cells", "cells_without_a_result": 0, "barrier_standard_error_eV": 0.14, "barrier_standard_error_is": "from the 0.14 eV by which such a contact's cells usually scatter", "chemical_potentials_against_the_elements_eV": {"C": 0.0, "Ta": -0.69, "Si": -0.35}, "cells": [{"contact_face": "(10-11)", "contact_strains_percent": [5.4, -2.6], "area_angstrom2": 38.0, "formula": "C112Si23Ta12", "electron_barrier_eV": 4.29, "hole_barrier_eV": 1.01, "interface_energy_J_per_m2": 4.4, "k_mesh": [6, 4, 1], "largest_force_eV_per_angstrom": 0.279, "relaxation_settled": true, "thickest_mixed_layer_angstrom": 0.0, "contact_atoms": 35, "contact_atoms_over_3.6_angstrom_from_the_semiconductors": 21, "structure_from_the_learned_potential": {"lattice_angstrom": [[-5.035, 0.0, 0.0], [-2.518, -7.553, 0.0], [1.704, 1.753, 30.684]], "species": ["Si", "Si", "Si", "Si", "Ta", "Ta", "Ta", "Si", "C", "C", "C", "C", "C", "C", "C", "C", "C", "C", "C", "C", "C", "C", "C", "C", "C", "C", "C", "C", "C", "C", "C", "C", "C", "C", "C", "C", "C", "C", "C", "C", "C", "C", "C", "C", "C", "C", "C", "C", "C", "C", "C", "C", "C", "C", "C", "C", "C", "C", "C", "C", "C", "C", "C", "C", "C", "C", "C", "C", "C", "C", "C", "C", "C", "C", "C", "C", "C", "C", "C", "C", "C", "C", "C", "C", "C", "C", "C", "C", "C", "C", "C", "C", "C", "C", "C", "C", "C", "C", "C", "C", "C", "C", "C", "C", "C", "C", "C", "C", "C", "C", "C", "C", "C", "C", "C", "C", "C", "C", "C", "C", "Si", "Si", "Si", "Si", "Ta", "Ta", "Ta", "Si", "Si", "Si", "Si", "Si", "Si", "Ta", "Ta", "Ta", "Si", "Si", "Si", "Si", "Si", "Si", "Ta", "Ta", "Ta", "Si", "Si"], "cartesian_positions_angstrom": [[-3.39, -4.688, -11.624], [-3.448, -2.134, -11.501], [-2.3, -6.748, -10.848], [-5.356, -3.687, -10.555], [-1.22, -1.283, -10.168], [-4.929, -6.126, -9.805], [-2.542, -4.053, -9.23], [-3.743, -1.019, -9.267], [-1.284, -2.503, -8.129], [-3.739, -2.502, -8.072], [-3.808, -7.139, -7.96], [-6.268, -5.498, -7.944], [-3.801, -5.484, -7.927], [-6.253, -7.139, -7.902], [-5.036, -2.553, -7.268], [-2.5, -2.482, -7.192], [-2.535, -7.462, -7.139], [-2.52, -5.13, -7.116], [-5.037, -5.136, -7.093], [-5.023, -7.463, -7.062], [-5.046, -1.249, -6.307], [-5.04, -3.807, -6.293], [-2.51, -3.779, -6.261], [-2.504, -1.222, -6.257], [-2.524, -6.308, -6.136], [-5.035, -6.296, -6.102], [-3.776, -3.784, -5.373], [-3.783, -1.254, -5.376], [-1.251, -3.792, -5.379], [-1.252, -1.244, -5.377], [-6.298, -6.295, -5.278], [-3.777, -6.289, -5.27], [-3.781, -2.514, -4.475], [-1.252, -2.518, -4.48], [-3.773, -5.03, -4.435], [-6.296, -5.03, -4.437], [-3.782, -0.008, -4.442], [-1.254, -0.004, -4.432], [-5.036, -5.036, -3.561], [-5.036, -2.518, -3.561], [-2.518, -5.036, -3.561], [-2.518, -2.518, -3.561], [-2.518, 0.0, -3.561], [0.0, 0.0, -3.561], [-5.036, -3.777, -2.67], [-5.036, -1.259, -2.67], [-2.518, -3.777, -2.67], [-2.518, -1.259, -2.67], [-5.036, -6.294, -2.67], [-2.518, -6.294, -2.67], [-3.777, -6.294, -1.78], [-3.777, -3.777, -1.78], [-6.294, -6.294, -1.78], [-6.294, -3.777, -1.78], [-1.259, -1.259, -1.78], [-3.777, -1.259, -1.78], [-3.777, -5.036, -0.89], [-3.777, -2.518, -0.89], [-6.294, -5.036, -0.89], [-1.259, -2.518, -0.89], [-1.259, 0.0, -0.89], [-3.777, 0.0, -0.89], [-2.518, -7.553, 0.0], [-2.518, -5.036, 0.0], [-5.036, -7.553, 0.0], [-5.036, -5.036, 0.0], [-5.036, -2.518, 0.0], [-2.518, -2.518, 0.0], [-2.518, -6.294, 0.89], [-2.518, -3.777, 0.89], [-5.036, -6.294, 0.89], [-5.036, -3.777, 0.89], [-5.036, -1.259, 0.89], [-2.518, -1.259, 0.89], [-3.777, -1.259, 1.78], [-6.294, -6.294, 1.78], [-1.259, -1.259, 1.78], [-3.777, -6.294, 1.78], [-3.777, -3.777, 1.78], [-1.259, -3.777, 1.78], [-6.294, -7.553, 2.67], [-6.294, -5.036, 2.67], [-3.777, -7.553, 2.67], [-3.777, -5.036, 2.67], [-3.777, -2.518, 2.67], [-1.259, -2.518, 2.67], [-2.518, -2.518, 3.561], [-5.036, -7.553, 3.561], [-5.036, -2.518, 3.561], [-2.518, -7.553, 3.561], [-2.518, -5.036, 3.561], [-5.036, -5.036, 3.561], [-2.511, -3.779, 4.447], [-5.039, -3.778, 4.445], [-5.034, -1.262, 4.452], [-5.039, -6.293, 4.452], [-2.514, -1.258, 4.449], [-2.517, -6.288, 4.452], [-3.779, -6.298, 5.306], [-3.766, -3.765, 5.317], [-3.774, -1.236, 5.324], [-1.26, -1.28, 5.332], [-6.298, -3.79, 5.349], [-6.296, -6.282, 5.375], [-3.778, -5.051, 6.177], [-1.269, -0.017, 6.198], [-3.748, -2.452, 6.195], [-1.248, -2.565, 6.246], [-6.294, -7.551, 6.274], [-6.303, -5.02, 6.304], [-2.497, -0.025, 7.089], [-4.982, -4.952, 7.102], [-4.977, -2.471, 7.104], [-2.538, -2.603, 7.126], [-2.555, -7.547, 7.155], [-2.598, -5.066, 7.171], [-4.63, -3.721, 7.891], [-2.985, -3.799, 7.981], [-5.159, -1.25, 7.996], [-2.716, -6.306, 8.033], [-4.688, -6.334, 8.398], [-2.014, -1.328, 8.446], [-5.481, -3.837, 9.58], [-4.434, -0.993, 9.756], [-6.832, -5.982, 10.028], [-2.892, -3.156, 10.412], [-1.959, -0.246, 10.993], [-4.292, -5.268, 11.07], [-5.537, -2.347, 11.528], [-1.688, -4.53, 12.247], [-6.775, -7.076, 12.288], [-3.026, -1.662, 12.823], [-4.404, -6.399, 13.33], [-4.293, -3.812, 13.338], [-0.532, -0.978, 13.946], [-6.826, -5.672, 14.551], [-1.868, -3.108, 14.546], [-3.037, -0.284, 15.074], [-4.232, -2.428, 15.67], [-4.249, -4.925, 15.698], [-3.063, -7.065, 16.298], [-1.894, -4.266, 16.792], [-1.771, -1.694, 16.822], [-5.567, -6.383, 17.448], [-4.249, -3.533, 18.026], [-4.441, -0.926, 18.037], [-3.07, -5.757, 18.515]]}, "structure_relaxed_in_r2scan": {"lattice_angstrom": [[-5.035, 0.0, 0.0], [-2.518, -7.553, 0.0], [1.609, 1.791, 30.669]], "species": ["Si", "Si", "Si", "Si", "Ta", "Ta", "Ta", "Si", "C", "C", "C", "C", "C", "C", "C", "C", "C", "C", "C", "C", "C", "C", "C", "C", "C", "C", "C", "C", "C", "C", "C", "C", "C", "C", "C", "C", "C", "C", "C", "C", "C", "C", "C", "C", "C", "C", "C", "C", "C", "C", "C", "C", "C", "C", "C", "C", "C", "C", "C", "C", "C", "C", "C", "C", "C", "C", "C", "C", "C", "C", "C", "C", "C", "C", "C", "C", "C", "C", "C", "C", "C", "C", "C", "C", "C", "C", "C", "C", "C", "C", "C", "C", "C", "C", "C", "C", "C", "C", "C", "C", "C", "C", "C", "C", "C", "C", "C", "C", "C", "C", "C", "C", "C", "C", "C", "C", "C", "C", "C", "C", "Si", "Si", "Si", "Si", "Ta", "Ta", "Ta", "Si", "Si", "Si", "Si", "Si", "Si", "Ta", "Ta", "Ta", "Si", "Si", "Si", "Si", "Si", "Si", "Ta", "Ta", "Ta", "Si", "Si"], "cartesian_positions_angstrom": [[-3.471, -4.498, -11.621], [-3.408, -1.928, -11.515], [-2.35, -6.571, -10.855], [-5.386, -3.513, -10.571], [-1.229, -1.115, -10.194], [-4.919, -5.989, -9.833], [-2.441, -4.018, -9.22], [-3.762, -0.99, -9.24], [-1.289, -2.563, -8.101], [-3.738, -2.504, -8.08], [-3.805, -7.141, -7.947], [-6.277, -5.498, -7.938], [-3.79, -5.484, -7.939], [-6.274, -7.146, -7.888], [-5.037, -2.549, -7.265], [-2.509, -2.479, -7.174], [-2.534, -7.458, -7.123], [-2.515, -5.138, -7.103], [-5.035, -5.142, -7.099], [-5.027, -7.46, -7.069], [-5.047, -1.246, -6.315], [-5.035, -3.806, -6.312], [-2.518, -3.78, -6.27], [-2.51, -1.226, -6.259], [-2.525, -6.302, -6.121], [-5.029, -6.294, -6.108], [-3.782, -3.778, -5.38], [-3.785, -1.253, -5.386], [-1.254, -3.791, -5.385], [-1.254, -1.261, -5.373], [-6.295, -6.298, -5.276], [-3.776, -6.294, -5.268], [-3.779, -2.514, -4.476], [-1.256, -2.528, -4.475], [-3.776, -5.022, -4.44], [-6.296, -5.027, -4.44], [-3.782, -0.014, -4.44], [-1.253, -0.014, -4.438], [-5.036, -5.036, -3.561], [-5.036, -2.518, -3.561], [-2.518, -5.036, -3.561], [-2.518, -2.518, -3.561], [-2.518, 0.0, -3.561], [0.0, 0.0, -3.561], [-5.036, -3.777, -2.67], [-5.036, -1.259, -2.67], [-2.518, -3.777, -2.67], [-2.518, -1.259, -2.67], [-5.036, -6.294, -2.67], [-2.518, -6.294, -2.67], [-3.777, -6.294, -1.78], [-3.777, -3.777, -1.78], [-6.294, -6.294, -1.78], [-6.294, -3.777, -1.78], [-1.259, -1.259, -1.78], [-3.777, -1.259, -1.78], [-3.777, -5.036, -0.89], [-3.777, -2.518, -0.89], [-6.294, -5.036, -0.89], [-1.259, -2.518, -0.89], [-1.259, 0.0, -0.89], [-3.777, 0.0, -0.89], [-2.518, -7.553, 0.0], [-2.518, -5.036, 0.0], [-5.036, -7.553, 0.0], [-5.036, -5.036, 0.0], [-5.036, -2.518, 0.0], [-2.518, -2.518, 0.0], [-2.518, -6.294, 0.89], [-2.518, -3.777, 0.89], [-5.036, -6.294, 0.89], [-5.036, -3.777, 0.89], [-5.036, -1.259, 0.89], [-2.518, -1.259, 0.89], [-3.777, -1.259, 1.78], [-6.294, -6.294, 1.78], [-1.259, -1.259, 1.78], [-3.777, -6.294, 1.78], [-3.777, -3.777, 1.78], [-1.259, -3.777, 1.78], [-6.294, -7.553, 2.67], [-6.294, -5.036, 2.67], [-3.777, -7.553, 2.67], [-3.777, -5.036, 2.67], [-3.777, -2.518, 2.67], [-1.259, -2.518, 2.67], [-2.518, -2.518, 3.561], [-5.036, -7.553, 3.561], [-5.036, -2.518, 3.561], [-2.518, -7.553, 3.561], [-2.518, -5.036, 3.561], [-5.036, -5.036, 3.561], [-2.511, -3.775, 4.456], [-5.033, -3.776, 4.455], [-5.032, -1.265, 4.45], [-5.039, -6.293, 4.45], [-2.511, -1.259, 4.446], [-2.508, -6.292, 4.451], [-3.779, -6.299, 5.31], [-3.77, -3.765, 5.331], [-3.762, -1.248, 5.329], [-1.261, -1.272, 5.346], [-6.291, -3.781, 5.361], [-6.289, -6.293, 5.37], [-3.798, -5.058, 6.182], [-1.273, -0.001, 6.199], [-3.752, -2.461, 6.221], [-1.251, -2.556, 6.269], [-6.291, -7.567, 6.251], [-6.303, -5.017, 6.285], [-2.504, -0.021, 7.094], [-5.003, -4.946, 7.13], [-4.976, -2.472, 7.118], [-2.548, -2.633, 7.175], [-2.547, -7.553, 7.109], [-2.606, -5.062, 7.135], [-4.669, -3.705, 7.903], [-2.998, -3.835, 7.994], [-5.166, -1.232, 7.99], [-2.573, -6.315, 7.928], [-4.923, -6.326, 8.441], [-2.015, -1.279, 8.439], [-5.625, -3.667, 9.555], [-4.547, -0.821, 9.774], [-7.174, -5.769, 9.863], [-3.013, -2.964, 10.397], [-2.071, -0.059, 10.882], [-4.485, -5.046, 11.091], [-5.696, -2.148, 11.499], [-1.87, -4.298, 12.202], [-6.909, -6.838, 12.195], [-3.178, -1.415, 12.794], [-4.567, -6.19, 13.294], [-4.447, -3.597, 13.316], [-0.66, -0.741, 13.934], [-6.956, -5.452, 14.496], [-2.015, -2.882, 14.513], [-3.179, -0.083, 15.023], [-4.372, -2.202, 15.647], [-4.367, -4.7, 15.675], [-3.198, -6.846, 16.255], [-2.038, -4.053, 16.75], [-1.926, -1.471, 16.805], [-5.695, -6.167, 17.394], [-4.383, -3.301, 18.019], [-4.555, -0.719, 17.981], [-3.17, -5.528, 18.495]]}}], "notes_on_the_results": {"notes": ["the chemical potentials given are in the middle of the range that the two crystals allow; the search could add or remove atoms at those, as if from a reservoir, and the interface energy includes what that gained; had the two crystals been their only source, with pure elements left over, the same cells would give about 4.5 J/m², or less if those elements reacted in turn"]}, "run_times": ["structure search with the learned potential PET-MAD (147 atoms): 838 s on 16 vCPUs (AMD EPYC).", "r²SCAN relaxation in our DFT code (147 atoms): 236 s on 16 vCPUs (AMD EPYC).", "r²SCAN single point in our DFT code (147 atoms): 171 s on 16 vCPUs (AMD EPYC)."]}